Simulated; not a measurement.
{"formula": "EuPd2As2", "space_group": "I4/mmm", "property": "magnetic ground state among collinear orders", "method": {"name": "r²SCAN", "program": "dft", "known_error": "On compounds whose moments are Eu's in our tests, it told rightly whether a magnet has a net moment or is an antiferromagnet in 40 of 65, gave a net moment to 25 of the 51 antiferromagnets, and gave moments to all 6 that have no magnetic order. Its competing phases and elements may have used one too. Put on one zero, their energies agreed within 0.13 meV per atom in nine of ten, but about one magnetic run in fifty ended in another state."}, "notes": ["The moments are spins alone, and a site's is that within a sphere whose radius is about 0.4 of its atom's shortest bond.", "r²SCAN puts Eu's filled 4f levels too high, which narrows the gap of a compound of divalent Eu or closes it, and its volume can be 5% too small.", "r²SCAN can choose the wrong magnetic order in a metal."], "caution": "Some of these results are doubtful; see the notes after them.", "values": {"magnetic_order": "antiferromagnetic", "kind_of_order_is_decided_in_this_method": true, "net_moment_μB_per_formula_unit": 0.0, "site_moments_μB": {"Eu": [6.8, -6.8]}, "list_of_orders": [{"order": "the ground state's order (spins opposed in half of the Eu–Eu pairs at 4.33 Å and half at 6.00 Å)", "energy_meV_per_magnetic_atom": -11.7}, {"order": "spins opposed in none of the Eu–Eu pairs at 4.33 Å and all at 6.00 Å", "energy_meV_per_magnetic_atom": -8.8}, {"order": "spins opposed in all of the Eu–Eu pairs at 4.33 Å and half at 6.00 Å", "energy_meV_per_magnetic_atom": -7.8}, {"order": "parallel spins", "energy_meV_per_magnetic_atom": 0}]}, "structure": {"cell": {"a": 4.326, "c": 10.321}, "sites": [["Eu", "2a", 0, 0, 0], ["Pd", "4d", 0, 0.5, 0.25], ["As", "4e", 0, 0, 0.3793]], "relaxed_in": "r²SCAN", "starting_structure": "a calculated one from the Materials Project"}, "measured": ["The measured magnetic order is antiferromagnetic, down to 1.8 K, by magnetic susceptibility, on a single crystal (Anand and Johnston, arXiv:1402.3552, 2014).", "A real order can be non-collinear, or repeat over a longer distance than any of the few arrangements that are calculated."], "ground_state": {"method": "r²SCAN", "program": "dft", "energy_above_hull_meV_per_atom": 0}, "notes_on_the_results": {"notes": ["By their coarse meshes of k-points, the list's energies can be several meV off.", "Spins are opposed in half of the Eu–Eu pairs at 4.33 Å and in half at 6.00 Å. The spins form alternating (101) layers, 4.0 Å apart.", "This is the lowest state found from four collinear starts. The list's distances and energies, per Eu, are from rougher runs with fewer k-points, on the structure relaxed from parallel spins. With the full k-points, and relaxed only where that promised a gain, this state lies 11.1 meV per Eu below parallel spins. Relaxing this order promised next to no gain, so its structure is the one to which the parallel start relaxed."]}}